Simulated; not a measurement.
{"reaction": "HfBr → Hf + Br", "what": "Loss of Br from hafnium monobromide as a radical, in the gas", "about": "Each species is calculated as one uncharged molecule in vacuum, in its lowest form found, whatever its form in a real solid, liquid or vapour. Molecules are chosen to fill series, and some have never been made.", "series": ["Loss of Br from MBr as a radical, in the gas", "Loss of X from HfX as a radical, in the gas", "Loss of Br from HfBrₙ as a radical, in the gas"], "method": {"program": "The DFT code, in Gaussian basis sets, with all electrons and scalar relativity (X2C).", "structures": "Shapes, conformers and spins were searched with the learned potential OrbMol-v2. The lowest few of each spin were then relaxed in PBE0-D3(BJ), which also gave the harmonic vibrations. That used x2c-TZVPPall on C and H, and the energies' basis on other atoms.", "energies": "Single points on those structures, each with a search for lower electronic states, in x2c-TZVPPall (quadruple zeta from K on) with added diffuse functions, and with no counterpoise correction. Open shells are unrestricted, and so is a singlet where that lowers it. Each species has the spin that is lowest in ωB97M-V, which is the main method. ωB97M(2) is a double hybrid. Its second-order term can fail badly for a partly filled d shell, above all in the first row.", "CCSD(T)": "On restricted Hartree–Fock orbitals, in x2c-TZVPPall, plus MP2's change on going to x2c-QZVPPall with added diffuse functions. Hf to Hg instead have cc-pwCVTZ-PP and cc-pwCVQZ-PP, with core potentials. The valence is correlated, with any shells just under it, and the rest is frozen. It isn't extrapolated to a complete basis.", "thermal_terms": "An ideal gas at 1 bar, of rigid rotors with PBE0-D3(BJ)'s unscaled harmonic vibrations. The entropy of modes under about 100 cm⁻¹ is damped by Grimme's formula. Only one conformer counts, so entropies and free energies of floppy molecules are rough. All the methods share these terms, and the spin–orbit shift.", "charges_and_bond_orders": "Intrinsic charges and spin populations come from the DFT code's own form of intrinsic atomic orbitals, and bond orders are Wiberg–Mayer indices in similar orbitals.", "spin_orbit_coupling": "Only degenerate radicals' first-order lowering is counted, from their PBE0 orbitals, or for a free atom from the DFT code's built-in PBE atom."}, "check_against_measurements": "This reaction counts as unchecked, as the check had too few cases like it. On 30 measured transition metals' bond enthalpies (nearly all to F, Cl or methyl, and none of them to Zr or Hf), ωB97M-V is off by a mean of 18 kJ/mol (4.8%), and passes the marks that were set beforehand.", "check_of_the_search": "Of 139 random reactions that were searched again, with 2.5 times the effort and other random starts, 0 of 263 species and 2 of 32 saddles came out over 4 kJ/mol lower. The largest fall in a barrier was 41 kJ/mol (13%). The reaction enthalpies moved by a mean of 0.1 kJ/mol (0.04%). That leaves out 1 whose repeat hadn't ended.", "doubts": ["HfBr has a degenerate ground state, whose spin–orbit lowering (about 18 kJ/mol to first order) is treated only roughly, and may be missed in part or wholly. Every method shares that error.", "Hf has a degenerate ground state, whose spin–orbit lowering (about 37 kJ/mol to first order) is treated only roughly, and may be missed in part or wholly. Every method shares that error.", "Some of these results are doubtful; see the notes after them."], "products_less_reactants": {"enthalpy_at_298_K_kJ_per_mol": {"ωB97M-V": 386.8, "PBE0-D3(BJ)": 395.1, "r²SCAN-D4": 403.5, "ωB97M(2)": 401.4, "CCSD(T)": 403.1}, "agreement": "The 5 values agree on its sign. They span 17 kJ/mol, or 4% of ωB97M-V's.", "its_parts_kJ_per_mol": {"ωB97M-V electronic energy": 420.5, "spin–orbit shift": -34.6, "PBE0-D3(BJ) zero-point energy": -1.5, "heating to 298 K": 2.4}, "PBE0-D3(BJ)_entropy_at_298_K_J_per_mol_K": 93, "ωB97M-V_Gibbs_energy_at_1_bar_kJ_per_mol": {"298 K": 359, "500 K": 340, "700 K": 320}, "D3(BJ)_dispersion's_part_of_PBE0's_value_kJ_per_mol": 4.1}, "the_broken_bond_in_PBE0-D3(BJ)": {"ligand": "Br", "distances_Å": {"Hf–Br": 2.442}, "bond_order": 1.25, "relaxed_force_constant_N_per_m": 203, "ligand's_intrinsic_charge_e": -0.3, "ligand's_Bader_charge_e": -0.61, "electronic_energy_to_part_the_unrelaxed_fragments_kJ_per_mol": 427, "their_relaxation_afterwards_kJ_per_mol": {"the rest": 0, "the ligand": 0}}, "ceilings_on_the_rate": {"method": "A rough ceiling, as no path was searched: the equilibrium constant, times the rate at which the two products would rejoin if every collision of hard spheres 5 Å across did so, and at most kT/h. A barrier to rejoining, a change of spin or the need to line up makes the real rate lower, perhaps by powers of ten. It's the forward rate alone, in the high-pressure limit, so a small molecule at a reactor's pressure can be far slower, and a surface far faster. The rates aren't checked against measurements, and an error of 10 kJ/mol changes one 8-fold at 300 °C. The methods share their entropies, whose error can be tenfold too, and isn't in the spread.", "200 °C": {"log10_of_the_rate_per_s": {"ωB97M-V": -28.1, "PBE0-D3(BJ)": -29.0, "r²SCAN-D4": -29.9, "ωB97M(2)": -29.7, "CCSD(T)": -29.9}, "spread_across_methods_in_powers_of_ten": 1.8, "in_ωB97M-V": {"set_by": "the products' parting", "ΔH_kJ_per_mol": 388, "log10_of_the_prefactor_of_exp(−ΔH/RT)_per_s": 14.7}}, "300 °C": {"log10_of_the_rate_per_s": {"ωB97M-V": -20.7, "PBE0-D3(BJ)": -21.4, "r²SCAN-D4": -22.2, "ωB97M(2)": -22.0, "CCSD(T)": -22.1}, "spread_across_methods_in_powers_of_ten": 1.5, "in_ωB97M-V": {"set_by": "the products' parting", "ΔH_kJ_per_mol": 388, "log10_of_the_prefactor_of_exp(−ΔH/RT)_per_s": 14.7}}, "400 °C": {"log10_of_the_rate_per_s": {"ωB97M-V": -15.4, "PBE0-D3(BJ)": -16.1, "r²SCAN-D4": -16.7, "ωB97M(2)": -16.6, "CCSD(T)": -16.7}, "spread_across_methods_in_powers_of_ten": 1.3, "in_ωB97M-V": {"set_by": "the products' parting", "ΔH_kJ_per_mol": 389, "log10_of_the_prefactor_of_exp(−ΔH/RT)_per_s": 14.7}}}, "species": [{"species": "HfBr", "name": "hafnium monobromide", "formula": "BrHf", "spin": "doublet", "⟨S²⟩_in_ωB97M-V": 0.777, "spins_tried": ["doublet", "quartet"], "starts_relaxed": {"by the learned potential": 18, "by DFT, until clearly higher": 2}, "in_PBE0-D3(BJ)": {"bonds_to_the_centre": [{"ligand": "Br", "count": 1, "distances_Å": {"Hf–Br": 2.442}, "bond_order": 1.25, "relaxed_force_constant_N_per_m": 203, "ligand's_intrinsic_charge_e": -0.3}], "centre's_charge_e": {"intrinsic": 0.3, "Bader": 0.61}, "centre's_intrinsic_spin_population": 1.07, "dipole_moment_D": 1.47, "highest_filled_level_eV": -5.17, "orbital_gap_eV": 3.0, "zero_point_energy_kJ_per_mol": 1.5, "entropy_at_298_K_J_per_mol_K": 269, "strongest_harmonic_infrared_bands_[cm⁻¹,km/mol]": [[250, 12]], "atoms_Å": "Hf 0.000 0.000 0.000; Br 0.066 0.893 2.272"}}, {"species": "Hf", "name": "hafnium atom", "formula": "Hf", "spin": "triplet", "⟨S²⟩_in_ωB97M-V": 2.003, "spins_tried": ["singlet", "triplet", "quintet"], "electronic_energies_of_other_low_spins_over_this_one_kJ_per_mol": {"broken-symmetry singlet (a mixture of spins, with ⟨S²⟩ = 1.00 in ωB97M-V)": {"ωB97M-V": 28.6, "PBE0-D3(BJ)": 30.5, "r²SCAN-D4": 19.1, "ωB97M(2)": 29.6}}, "in_PBE0-D3(BJ)": {"centre's_intrinsic_spin_population": 2.0, "dipole_moment_D": 0.0, "highest_filled_level_eV": -4.44, "orbital_gap_eV": 2.96, "zero_point_energy_kJ_per_mol": 0.0, "entropy_at_298_K_J_per_mol_K": 187, "atoms_Å": "Hf 0.000 0.000 0.000"}}, {"species": "Br", "name": "bromine atom", "formula": "Br", "smiles": "[Br]", "spin": "doublet", "⟨S²⟩_in_ωB97M-V": 0.752}], "notes_on_the_results": {"doubts": ["The DFT code warned of HfBr in r²SCAN-D4 (unstable start), so that method's value is less sure."]}, "run_times": ["search over shapes, conformers and spins, with the learned potential OrbMol-v2 (2 atoms): 10 s on 4 vCPUs (AMD EPYC).", "PBE0-D3(BJ) relaxations and vibrations, in the DFT code, 3 runs (1 to 2 atoms): 7 to 374 s each on 4 vCPUs (AMD EPYC, Intel Xeon).", "single points in four functionals, with PBE0's charges and bond orders, in the DFT code, 4 runs (1 to 2 atoms): 12 to 340 s each on 4 vCPUs (AMD EPYC, Intel Xeon).", "PBE0 single points without and with spin–orbit coupling, in the DFT code, 3 runs (1 to 2 atoms): 3 to 44 s each on 4 vCPUs (AMD EPYC).", "CCSD(T) in a triple-zeta basis, and MP2 in a quadruple-zeta one, in the DFT code (2 atoms): 63 s on 8 vCPUs (AMD EPYC).", "CCSD(T) in a triple-zeta basis, and MP2 in a quadruple-zeta one, in the DFT code, 2 runs (1 atoms): 4 to 37 s each on 4 vCPUs (AMD EPYC).", "PBE0-D3(BJ) single points of the two unrelaxed fragments, in the DFT code (1 atoms): 21 s on 4 vCPUs (AMD EPYC)."]}